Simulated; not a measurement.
{"formula": "LaAu2Sb", "space_group": "Pmmn", "property": "relaxed structure and formation energy", "method": {"name": "r²SCAN", "program": "dft", "known_error": "On compounds other than oxides and halides in our tests, it missed measured formation enthalpies by 0.06 eV per atom and volumes by 1.6% on average. Its competing phases and elements may have used any of our builds. Put on one zero, their energies agreed within 0.13 meV per atom in nine of ten, but about one magnetic run in fifty ended in another state."}, "notes": ["A learned potential took the relaxation's first steps, and DFT finished it. No distortion of lower symmetry was looked for, except any that an order of spins or orbitals brings, so the crystal may be unstable against one.", "The values with spin–orbit coupling rest on a further run, with no atom moved. All the others leave it out.", "The hull is built from a list of measured and predicted phases of these elements, in the same method. Most of those were relaxed by a learned potential and then loosely by DFT, which in a few left the potential's cell as it was.", "In our tests the cohesive energies of 22 transition metals missed by 0.4 eV per atom on average, and a compound carries its elements' errors in proportion.", "The states at the Fermi level are averaged over about 0.1 eV.", "The formation energy is relative to double hcp La, fcc Au and rhombohedral Sb."], "values": {"formation_energy_eV_per_atom": -0.76, "energy_above_hull_meV_per_atom": 128, "cohesive_energy_eV_per_atom": 4.09, "band_gap_eV": 0.0, "states_at_fermi_level_per_eV_per_atom": 0.36, "unenhanced_sommerfeld_coefficient_mJ_per_K2_per_mol_of_atoms": 0.84, "density_g_per_cm3": 11.24, "volume_Å3_per_atom": 24.18, "magnetic_order": "none", "formation_energy_with_spin_orbit_eV_per_atom": -0.758, "band_gap_with_spin_orbit_eV": 0.0, "states_at_fermi_level_with_spin_orbit_per_eV_per_atom": 0.35, "dimensions_of_bonding": 3, "is_polar": false, "nearest_neighbours_Å": {"Au–Sb": 2.86, "La–Au": 3.15}, "neighbours": {"La": "8 Au (4 at 3.15, 2 at 3.22 and 2 at 3.61 Å) and 4 Sb (2 at 3.42 and 2 at 3.54 Å) [distorted anticuboctahedron; 2 more Sb at 4.20 Å]", "Au": "3 Sb (1 at 2.86 and 2 at 2.97 Å), 4 Au (2 at 3.14, 1 at 3.39 and 1 at 3.47 Å) and 4 La (2 at 3.15, 1 at 3.22 and 1 at 3.61 Å)", "Sb": "6 Au (2 at 2.86 and 4 at 2.97 Å) and 4 La (2 at 3.42 and 2 at 3.54 Å) [2 more La at 4.20 Å]"}, "lowest_mixture_of_other_formulas": [{"formula": "La3Au3Sb4", "space_group": "I-43d", "share_of_atoms": 0.625, "formation_energy_eV_per_atom": -1.086, "structure_is_from": "the Materials Project"}, {"formula": "LaAu6", "space_group": "C2/c", "share_of_atoms": 0.252, "formation_energy_eV_per_atom": -0.484, "structure_is_by_analogy": true}, {"formula": "La14Au51", "space_group": "P-6", "share_of_atoms": 0.123, "formation_energy_eV_per_atom": -0.712, "structure_is_from": "the Materials Project"}], "energy_above_that_mixture_meV_per_atom": 128}, "structure": {"origin_choice": 2, "cell": {"a": 4.79, "b": 6.862, "c": 5.885}, "sites": [["La", "2a", 0.25, 0.25, 0.1337], ["Au", "4e", 0.25, -0.0027, 0.6722], ["Sb", "2b", 0.25, 0.75, 0.2805]], "relaxed_in": "r²SCAN", "before_relaxation": {"source": "a calculated one from the Alexandria database", "space_group": "Pmmn", "origin_choice": 2, "cell": {"a": 4.997, "b": 6.914, "c": 5.614}, "sites": [["La", "2a", 0.25, 0.25, 0.1637], ["Au", "4e", 0.25, 0.0014, 0.6805], ["Sb", "2b", 0.25, 0.75, 0.2644]]}}, "notes_on_the_results": {"notes": ["Another structure of this formula, one built by analogy with a form of PmAu₂Sb, in space group Fm-3m, lies 26 meV per atom above the crystal.", "No lower state came from starting with parallel or opposed spins."]}, "run_times": {"relaxation_and_ground_state": ["The learned potential PET-MAD, first guess at the structure, which DFT may not use (8 atoms): 17 s on 4 vCPUs (Intel Xeon).", "r²SCAN single point, 10 runs (8 atoms): from 9 s (210 k-points, light settings) to 27 s (180 k-points, spin-polarised, light settings) on 4 vCPUs, summing to 2.4 min.", "r²SCAN single point, 4 runs (16 atoms, spin-polarised, light settings): from 13 s (96 k-points) to 17 s (105 k-points) on 16 vCPUs (AMD EPYC), summing to 58 s.", "r²SCAN relaxation, 2 runs (8 atoms): 9 s (200 k-points, 5 steps) and 15 s (420 k-points, 8 steps) on 16 vCPUs (AMD EPYC).", "r²SCAN single point with band energies (8 atoms, 240 k-points, bands at 220 k-points): 9 s on 16 vCPUs (AMD EPYC).", "r²SCAN single point with density of states (8 atoms, 108 k-points, 864-point k-mesh for the density of states): 11 s on 16 vCPUs (AMD EPYC).", "r²SCAN+SOC single point with density of states (8 atoms, 108 k-points, 864-point k-mesh for the density of states): 23 s on 16 vCPUs (AMD EPYC).", "Together these used 44 vCPU-minutes."]}}